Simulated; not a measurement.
{"material": "amorphous Sb₁₅Si₁₄Se₇₁", "nominal_atomic_percent": {"Sb": 15.0, "Se": 71.0, "Si": 14.0}, "how_its_cells_were_made": "A learned potential (a NEP) cooled 6 melts of about 100 atoms (starting temperature 1200 K) at 0.7 K/ps, under 0.3 GPa, and another, PET-MAD, annealed them. VASP, in r²SCAN+rVV10 without spin, then relaxed each glass's atoms and volume at 0 K. The melts were cooled under a load, which was chosen to bring six trial glasses near their measured densities. So fast a quench leaves more disorder than a real glass has, and the composition may really crystallise or unmix.", "cell": "Number 2 of 6. One cell's values scatter about the glass's.", "atoms_in_the_cell": {"Sb": 16, "Se": 73, "Si": 14}, "structure": {"method": "A learned potential's quench, last relaxed in r²SCAN+rVV10 by our DFT code.", "cubic_cell_side_angstrom": 14.779, "positions_angstrom": {"Sb": [[8.57, 12.1, 10.5], [13.62, 3.69, 1.78], [6.35, 6.98, 9.25], [2.18, 9.0, 13.11], [10.54, 13.49, 7.36], [4.07, 14.22, 9.69], [1.11, 7.52, 8.58], [7.13, 9.71, 4.91], [4.68, 7.42, 0.15], [1.34, 11.93, 5.59], [3.03, 1.1, 13.02], [10.29, 1.55, 10.87], [12.75, 5.51, 11.38], [6.84, 10.5, 13.45], [4.79, 3.51, 9.09], [11.49, 6.45, 4.42]], "Se": [[13.15, 14.08, 9.99], [1.94, 14.37, 4.82], [1.69, 8.39, 6.15], [11.8, 7.68, 8.79], [10.4, 14.02, 0.44], [11.56, 10.79, 2.16], [7.05, 11.82, 1.76], [4.65, 12.09, 11.07], [9.62, 5.22, 6.94], [5.17, 5.79, 2.33], [10.81, 12.23, 11.9], [13.99, 12.42, 0.22], [2.68, 2.58, 7.63], [7.49, 13.16, 13.19], [1.55, 14.02, 11.9], [6.35, 13.93, 8.37], [1.24, 10.47, 11.17], [14.15, 6.24, 4.52], [0.36, 6.46, 12.1], [8.05, 1.95, 9.64], [0.29, 2.45, 10.61], [10.98, 8.77, 5.47], [14.67, 2.44, 3.86], [5.04, 1.14, 11.4], [9.7, 11.24, 8.21], [3.31, 2.56, 1.98], [9.14, 10.38, 14.75], [11.69, 2.71, 9.02], [8.23, 4.94, 1.89], [7.74, 2.66, 4.88], [13.4, 9.12, 13.95], [4.36, 9.34, 8.61], [12.27, 5.51, 13.98], [0.2, 9.57, 2.73], [9.48, 13.2, 4.99], [2.89, 11.26, 14.28], [6.11, 9.81, 2.48], [5.2, 7.94, 5.13], [9.24, 8.53, 3.84], [6.4, 10.45, 8.06], [5.58, 14.58, 6.24], [9.75, 3.7, 12.27], [6.51, 0.4, 2.55], [12.71, 14.0, 3.38], [5.29, 5.52, 7.46], [4.12, 14.27, 14.73], [10.56, 0.25, 4.04], [7.95, 9.72, 11.22], [2.97, 4.75, 10.51], [13.96, 1.42, 0.42], [9.79, 3.33, 1.16], [0.75, 6.47, 1.02], [4.44, 8.31, 12.14], [5.45, 13.15, 3.04], [14.74, 5.22, 8.18], [7.85, 8.59, 7.66], [6.1, 2.79, 14.65], [7.11, 7.27, 13.92], [11.56, 7.78, 11.14], [3.86, 11.38, 5.59], [12.77, 12.32, 6.65], [9.5, 2.98, 6.4], [14.3, 0.98, 7.12], [3.56, 5.28, 13.96], [13.69, 8.92, 8.2], [5.76, 2.13, 6.05], [1.27, 12.49, 8.14], [11.93, 7.31, 1.98], [8.57, 7.09, 0.99], [6.28, 4.83, 11.43], [8.89, 5.74, 9.24], [1.35, 13.93, 2.58], [11.34, 3.14, 2.92]], "Si": [[2.63, 12.01, 12.15], [9.55, 12.4, 13.77], [14.09, 6.9, 14.07], [13.55, 10.32, 1.11], [13.57, 1.43, 9.22], [4.97, 1.24, 1.09], [4.54, 4.18, 0.91], [14.12, 7.42, 2.59], [14.09, 13.62, 7.95], [14.43, 0.68, 2.49], [12.08, 12.84, 1.38], [8.15, 3.98, 10.67], [1.49, 3.77, 9.12], [3.81, 9.22, 6.36]]}}, "density": {"method": "The volume that VASP's r²SCAN+rVV10 gave after the learned potential's quench.", "known_error": "It was about 4% under the measured density in 32 chalcogenide glasses and films.", "g_per_cm3": 4.17}, "thermal_conductivity": {"method": "Calculated by the harmonic theory of Allen and Feldman, in r²SCAN+rVV10 without spin, by our plane-wave PAW DFT code. That relaxed the cell's atoms again at its volume, to 0.003 eV/Å, and found its force constants by perturbation theory, at 300 eV and Γ. They were interpolated to 4×4×4 wavevectors, with the long-ranged forces of the Born charges. A mode's diffusivity sums its couplings to the others by the heat flux, and we gave that sum's delta function a Gaussian's standard deviation of 0.38 meV, which is four spacings of the lower half of the modes. The modes have Bose–Einstein statistics, and the structure is frozen at every temperature. Anharmonicity, the long free paths of sound waves, any electrons' heat and a film's interfaces are left out.", "known_error": "It usually reads low, and it failed its check on changes. For about 35 chalcogenide glasses and films at room temperature, it gave a median of about 0.75 of the measured value, and 0.6 to 1.15 for eight in ten. Most bulk selenides read about 0.7, as did Ge₂Sb₂Te₅, the best-measured film, while one laboratory's films and two Te-rich glasses mostly read high. It followed the changes among bulk Ge–Ga–Se glasses, but among like tellurides it did worse than assuming none. Other temperatures are unchecked, and many such glasses soften or crystallise below 600 K.", "at_300_k_w_per_m_k": 0.124, "along_x_y_and_z_at_300_k_w_per_m_k": [0.118, 0.14, 0.113], "by_temperature_w_per_m_k": {"100 K": 0.112, "150 K": 0.118, "200 K": 0.121, "250 K": 0.123, "300 K": 0.124, "400 K": 0.125, "500 K": 0.125, "600 K": 0.126}}, "dielectric_response": {"method": "Perturbation theory in r²SCAN+rVV10 by our DFT code, on one shifted k-point, with the ions' part from the harmonic modes at Γ. One soft mode can dominate that part in a cell.", "known_error": "These weren't checked against measurements, and defect levels in a quenched cell's gap can inflate them. In 99 chalcogenide cells the electronic constant was a median 6% above that of a method in VASP, and the static one 9%.", "electronic_dielectric_constant": 6.82, "static_dielectric_constant": 11.0, "mean_born_charges_e": {"Sb": 2.64, "Se": -1.02, "Si": 2.33}}, "run_times": ["r²SCAN+rVV10 relaxation, perturbation theory with a field and Allen–Feldman sums in our DFT code (103 atoms): 2,811 s on 16 vCPUs (AMD EPYC)."]}